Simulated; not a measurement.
{"formula": "TlCl", "space_group": "Cmcm", "property": "dielectric response", "method": {"name": "r²SCAN perturbation theory for the field, and r²SCAN+rVV10 finite displacements for the vibrations, at 0 K", "program": "dft", "known_error": "In our tests against measurements, in r²SCAN, electronic permittivities of main-group and closed-shell compounds were typically 4% too high (65 crystals), and static ones under 20 were 4% off (85, mostly measured at room temperature)."}, "notes": ["The indices and the reflectance, at normal incidence, hold well below the gap and above the vibrations, and the polarisability is by Clausius and Mossotti's relation. A single permittivity is a mean over directions, and the single index and the reflectance follow from the mean electronic permittivity. The principal indices are listed lowest first, and the birefringence is their spread.", "Tensors have x along a and y in the plane of a and b, and a Born tensor is that of the atom at its site's listed position, with a row for each direction of the field.", "The listed frequencies are harmonic, at Γ and transverse, with each degenerate set given once. Stability away from Γ wasn't calculated.", "The values leave out spin–orbit coupling.", "The remaining notes are on the crystal's structure and ground state.", "A real form can lie above another if it is made at high pressure or temperature. DFT can also misrank two forms, as r²SCAN puts rutile above anatase, and hcp Co above bcc.", "Without spin–orbit coupling, the gap in r²SCAN+rVV10 of a halide of Tl or Pb is typically about 10% too narrow.", "With spin–orbit coupling a gap in r²SCAN+rVV10 is usually too narrow, so it needn't be nearer the real one than the gap without."], "structure": {"cell": {"a": 4.131, "b": 11.875, "c": 4.788}, "sites": [["Tl", "4c", 0, 0.1107, 0.25], ["Cl", "4c", 0, 0.3606, 0.25]], "relaxed_in": "r²SCAN+rVV10", "starting_structure": "a calculated one from the Materials Project"}, "values": {"static_permittivity": 19.5, "electronic_permittivity": 4.76, "ionic_permittivity": 14.7, "refractive_index": 2.18, "principal_refractive_indices": [2.1, 2.198, 2.245], "birefringence": 0.145, "reflectance_below_the_gap": 0.138, "electronic_polarisability_Å3_per_formula_unit": 7.8, "static_permittivity_tensor": [[16.7, 0, 0], [0, 16.9, 0], [0, 0, 24.9]], "electronic_permittivity_tensor": [[4.41, 0, 0], [0, 4.83, 0], [0, 0, 5.04]], "born_charges_e": [{"site": "Tl", "mean": 1.97, "tensor": [[1.78, 0, 0], [0, 2.0, 0], [0, 0, 2.12]]}, {"site": "Cl", "mean": -1.97, "tensor": [[-1.78, 0, 0], [0, -2.0, 0], [0, 0, -2.12]]}], "infrared_active_frequencies_cm-1": [79, 85, 96], "permittivity_that_each_adds": [6.61, 4.1, 4.03], "other_optical_frequencies_cm-1": [24, 42, 55, 98, 99, 112], "highest_polar_longitudinal_frequency_cm-1": 179}, "measured": ["Measured on TlCl (Pm-3m): electronic permittivity 5.1 (square of refractive index).", "Measured on TlCl (Pm-3m): electronic permittivity 5.", "Measured on TlCl (Pm-3m): refractive index 2.25 (at 600 nm).", "Measured on TlCl (Pm-3m): refractive index 2.247 (at 589 nm, 298 K).", "Measured on TlCl (Pm-3m): refractive index 2.247 (at 589 nm).", "Measured on TlCl (Pm-3m): static permittivity 31.9 (dielectric measurement at 2 MHz).", "Measured on TlCl (phase not stated): static permittivity 31.9 (298 K, static field).", "Measured on TlCl (Pm-3m): zone-centre LO phonon 158 cm⁻¹ (infrared reflectivity oscillator fit)."], "ground_state": {"method": "r²SCAN+rVV10", "program": "dft", "energy_above_hull_meV_per_atom": 14, "magnetic_order": "none"}, "notes_on_the_results": {"notes": ["Light that passes straight through the layers has indices of 2.100 and 2.245, which differ by 0.145.", "For a field straight across the layers the static permittivity is 16.9. Of the 14.7 that the ions add to the mean permittivity, 6.61 comes from the vibration at 79 cm⁻¹ (kinetic energy 85% Cl and 15% Tl), 4.10 from that at 85 cm⁻¹ (85% Cl and 15% Tl) and 4.03 from that at 96 cm⁻¹ (85% Cl and 15% Tl). The polar vibrations' mean frequency, weighted by what each adds and taken over inverse squares, is 85 cm⁻¹.", "The lowest optical vibration's kinetic energy is 97% Tl, and the highest one's 90% Cl.", "The structure's symmetry forbids piezoelectricity.", "The remaining notes are on the crystal's structure and ground state.", "The crystal lies 14 meV per atom above another structure of this formula, a measured one (COD 9008794) in space group Pm-3m."]}, "run_times": {"this_property": ["r²SCAN+rVV10 finite-difference Γ-point phonons with their ground state (4 atoms, 144 k-points): 14 s on 16 vCPUs (AMD EPYC).", "r²SCAN DFPT permittivity and Born charges with their ground state (4 atoms, 144 k-points, further k-points of its own for the field's response): 30 s on 4 vCPUs (AMD EPYC).", "Together these used 5.7 vCPU-minutes."]}}